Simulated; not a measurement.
{"formula": "Zr4SbAsP2", "space_group": "P-6m2", "property": "surface energy and work function", "of": {"face": "(1 0 -1 1)", "terminations": ["Zr, with P at 1.40 Å beneath it as cut", "As, with Zr at 0.64 Å and P at 1.35 Å beneath it as cut"]}, "method": {"name": "r²SCAN on a slab", "program": "dft", "known_error": "In our r²SCAN tests, work functions were 0.2 eV too low on average and up to 0.7 (37 faces of 16 crystals), and five elements' mean surface energies within 21% of measurement; compounds' are untested."}, "notes": ["The surface stress is rough: in our test on one face of a metal, it went from 0.8 to 1.9 N/m with the mesh and the thickness.", "The cut isn't flat, but goes round some atoms.", "The cut breaks 23.5 Zr–Zr (3.56 to 3.80 Å), 7.8 Zr–P (2.59 to 2.61 Å), 5.9 Zr–Sb (2.95 Å) and 3.9 Zr–As (2.80 Å) bonds per nm², for the two new faces together.", "The slab's two sides differ, so its energy and stress are their means, and any pair of numbers is in the order of the terminations.", "The slab is bare and stoichiometric. A learned potential (PET-OMat) chose its cut and starting positions, from which r²SCAN relaxed it, with its middle held. A reconstruction may have been missed, and no other thickness was tried.", "The values leave out spin–orbit coupling."], "values": {"mean_surface_energy_J_per_m2": 1.46, "work_function_eV": [3.2, 4.17], "mean_tensile_surface_stress_averaged_over_directions_N_per_m": 0.8, "outer_atoms_move_out_from_slab_middle_A": [{"Zr": -0.51}, {"As": -0.12}]}, "structure": {"cell": {"a": 3.795, "c": 13.062}, "sites": [["Zr", "2g", 0, 0, 0.3661], ["Zr", "2h", "1/3", "2/3", 0.1517], ["Sb", "1a", 0, 0, 0], ["As", "1d", "1/3", "2/3", 0.5], ["P", "2i", "2/3", "1/3", 0.258]], "relaxed_in": "r²SCAN", "starting_structure": "a calculated one from the Open Quantum Materials Database", "slab": {"atoms": 32, "thickness_A": 12.7, "surface_cell": {"a": 3.79, "b": 13.6, "gamma": 82.0}}}, "ground_state": {"method": "r²SCAN", "program": "dft", "energy_above_hull_meV_per_atom": 3, "magnetic_order": "none"}, "run_times": {"this_property": ["The learned potential PET-OMat, first guess at the structure, which DFT may not use (8 atoms): 15 s on 4 vCPUs (AMD EPYC).", "The learned potential PET-OMat, screening and relaxations of candidate slabs, 3 runs (at most 112 atoms): from 18 s (1 face) to 2.0 min (13 faces) on 16 vCPUs, summing to 3.4 min.", "r²SCAN relaxation in a fixed cell, 3 runs (cell with vacuum): from 19 s (16 atoms, 60 k-points, 6 steps) to 50 s (32 atoms, 30 k-points, 4 steps) on 16 vCPUs, summing to 1.9 min.", "r²SCAN relaxation in a fixed cell (8 atoms, 100 k-points, cell with vacuum, 4 steps): 29 s on 4 vCPUs (Intel Xeon).", "r²SCAN single point, 4 runs: from 25 s (16 atoms, 675 k-points) to 90 s (32 atoms, 75 k-points, cell with vacuum) on 16 vCPUs, summing to 3.4 min.", "r²SCAN single point, 4 runs (8 atoms): from 11 s (225 k-points, cell with vacuum) to 4.1 min (1,260 k-points) on 4 vCPUs, summing to 7.7 min.", "Together these used 2.9 vCPU-hours.", "These runs were for 4 cuts of its faces together."]}}